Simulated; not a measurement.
{"formula": "Yb3SnO", "space_group": "Pm-3m", "property": "electron–phonon coupling and superconductivity", "method": {"name": "An attempt at harmonic phonons and their coupling to the electrons by linear response in PBEsol, with spin–orbit coupling, and then at the isotropic Eliashberg equations, with an assumed μ* of 0.13, the conventional value (arXiv:cond-mat/9604124), which we take at the phonons' root mean square energy", "program": "dft", "known_error": "In our tests on 11 heavy superconductors it gave 0.4 to 3.4 times the measured transition temperatures, and typically 0.8 times, but no crystal in those tests has f electrons among its bands. Those runs had passed the checks that this one failed."}, "notes": ["The second relaxation has no spin–orbit coupling.", "It's in PBEsol since we don't run r²SCAN's linear response with spin–orbit coupling.", "The remaining notes are on the crystal's structure and ground state.", "r²SCAN binds trivalent Yb too weakly, by about 0.6 eV for each Yb atom beyond its usual error, and divalent YbCl₂ by 0.4, in our tests against measurement."], "caution": "Some of these results are doubtful; see the notes after them.", "values": {"electron_phonon_coupling_lambda": null, "superconducting_temperature_K": null}, "structure": {"cell": {"a": 4.758}, "sites": [["Yb", "3c", 0, 0.5, 0.5], ["Sn", "1a", 0, 0, 0], ["O", "1b", 0.5, 0.5, 0.5]], "relaxed_in": "r²SCAN", "starting_structure": "a measured one from the Crystallography Open Database"}, "ground_state": {"method": "r²SCAN", "program": "dft", "energy_above_hull_meV_per_atom": 0, "magnetic_order": "none"}, "notes_on_the_results": {"notes": ["No value is given. It is a semimetal or a poor metal, with a plasma energy of 0.7 eV in PBEsol, whose few carriers depend too much on the functional and the mesh.", "The run for the linear response has 3.7 times as many states at the Fermi level as the ground state's, so its coupling could be that of another state. Relaxed again, its volume is 3.3% smaller. The run's numbers follow all the same. They may be far off.", "The DFT code relaxed the crystal again in PBEsol, where its volume is 3.3% smaller. Linear response gave its harmonic phonons and their coupling to the electrons, with spin–orbit coupling, on a mesh that stands for a supercell 14 Å wide. The electrons' smearing of 0.4 eV, with which the phonons were calculated, can hide a weak charge-density wave. For the sums over the Fermi surface, the phonons and their coupling were interpolated onto a much denser mesh.", "Coupling: λ = 0.05, with 1.43 states per eV per atom at PBEsol's Fermi level. The phonons that couple have a logarithmic mean of 17.6 meV and a root mean square of 28.2 meV, so λ⟨ω²⟩ = 39 meV². That product goes inversely as the mass of the atoms that move, so it weighs light atoms most, and compares the strength of scattering only between crystals of like masses. The highest phonon is 45.2 meV.", "Phonons under 14.1 meV give half of λ. By wavevector, the 16% of the zone that couples most strongly gives half. The three lowest of the 15 branches give 22%. By the atoms that move, Yb gives 0.02, Sn gives 0.00 and O gives 0.02.", "Transition: the isotropic Eliashberg equations give none down to 0.1 K with an assumed repulsion of μ* = 0.13, or even 0.10.", "The coupling makes the electrons 1 + λ = 1.05 times as heavy, and with that their heat capacity over the temperature is γ = 17.66 mJ/(mol K²) per formula unit. The bands alone give a plasma energy of E = 0.7 eV and a Fermi speed of v = 0.05 × 10⁶ m/s, in the mean over directions. With no isotropic transition, no gap, penetration depth or coherence length is given.", "With an eighth of the points on the mesh for the Fermi surface, λ comes out 18% lower. The density of states on the mesh for the Fermi surface is 105% above the converged one, so λ is probably about as much too high. The figure that is given for the states at the Fermi level is the converged one, and not the mesh's. The phonons' own mesh wasn't refined. The phonons were calculated directly at none of the wavevectors that would double the primitive cell, so an instability there could be missed.", "PBEsol treats the f electrons of Yb as ordinary band electrons, which is wrong where they are nearly localised. Their repulsion, which is left out, makes them heavier, and can break pairs or bind them without phonons, so the real heat capacity and transition may be quite different. Semilocal functionals put Yb's filled 4f levels too high, which makes metals of some of its compounds that are really insulators, and this may be one.", "The remaining notes are on the crystal's structure and ground state.", "r²SCAN puts ytterbium's filled 4f states too high, which often closes a gap. In that functional the crystal's electrons nearly fill whole bands, so the real one may well be a semiconductor.", "Spin–orbit coupling takes the ground state's density of states at the Fermi level from 0.39 to 8.24 per eV per atom. So large a change may come from a sharp peak, and is then unreliable."]}, "run_times": {"this_property": ["PBEsol single point, 2 runs (5 atoms): 6 s (5×5×5 k-mesh) and 8 s (864 k-points) on 4 vCPUs (Intel Xeon).", "PBEsol relaxation (5 atoms, 500 k-points, 4 steps): 10 s on 4 vCPUs (Intel Xeon).", "PBEsol+SOC DFPT electron–phonon coupling with its ground state, Boltzmann resistivity and Eliashberg equations (5 atoms, 6×6×6 k-mesh, 3×3×3 q-mesh, 18×18×18 fine k- and q-mesh): 27 min on 60 vCPUs (Intel Xeon).", "Together these used 27 vCPU-hours."]}}